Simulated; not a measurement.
{"formula": "Li2B6O9F2", "space_group": "Cc", "property": "point defect", "of": {"defect": "interstitial O"}, "method": {"name": "HSE06 supercell at one k-point, with the atoms held where r²SCAN left them after a search in PBEsol, and corrected for its size", "program": "VASP 6.6.1, with our DFT code for the band gap and the permittivities, and pydefect 0.10.1 for the correction"}, "notes": ["Charges from +2 to −2 were calculated, in a supercell of 114 atoms whose images lie 10.9 Å apart. There, at one mean-value k-point, away from Γ, VASP relaxed 23 defect structures with PBEsol, and then, with r²SCAN, the best at each charge that the defect held. A relaxation stops, often at its first step in the second functional, once it is predicted to gain under 4 meV more in the first or 8 meV in the second, and that gain is counted. One that runs out of steps may have up to 50 meV left. The size correction (after Kumagai and Oba) uses a static permittivity of 4.5 to 4.9 by axis.", "Each charge's spin was chosen at a k-point that splits degenerate levels, and in PBEsol unless another came close there, so a higher one may be the true one. Only its likeliest places were calculated, so a lower one may have been missed. Only the nearest neighbours are listed, so longer bonds may be left out.", "The remaining notes are on the crystal's structure and ground state.", "The gap in r²SCAN is typically 20 to 30% too narrow, by our tests."], "caution": "Some of these results are doubtful; see the notes after them.", "values": {"host_band_gap_eV": 8.12, "transition_levels": [{"charges": "+1/0", "above_valence_band_eV": 1.59, "below_conduction_band_eV": 6.53}, {"charges": "0/-1", "above_valence_band_eV": 3.15, "below_conduction_band_eV": 4.96}, {"charges": "-1/-2", "above_valence_band_eV": 4.07, "below_conduction_band_eV": 4.05}]}, "structure": {"cell": {"a": 4.817, "b": 16.19, "c": 10.027, "beta": 91.91}, "sites": [["Li", "4a", 0, 0.036, 0], ["Li", "4a", 0.0807, 0.2545, 0.17], ["B", "4a", -0.007, 0.0951, 0.707], ["B", "4a", 0.039, 0.3683, 0.6027], ["B", "4a", 0.2295, 0.2573, 0.4608], ["B", "4a", 0.245, 0.4663, 0.765], ["B", "4a", 0.3429, 0.1634, 0.8754], ["B", "4a", 0.4835, 0.148, 0.3419], ["O", "4a", 0.0235, 0.269, 0.3651], ["O", "4a", 0.1549, 0.4178, 0.868], ["O", "4a", 0.1813, 0.153, 0.7664], ["O", "4a", 0.192, 0.4442, 0.6355], ["O", "4a", 0.2514, 0.3057, 0.5701], ["O", "4a", 0.342, 0.1174, 0.9892], ["O", "4a", 0.3822, 0.1636, 0.2157], ["O", "4a", 0.3951, 0.4656, 0.3027], ["O", "4a", 0.4248, 0.1974, 0.4483], ["F", "4a", 0.1241, 0.054, 0.6004], ["F", "4a", 0.2654, 0.3597, 0.1516]], "relaxed_in": "r²SCAN", "starting_structure": "a calculated one from the Materials Project"}, "ground_state": {"method": "r²SCAN", "program": "our DFT code", "energy_above_hull_meV_per_atom": 0, "magnetic_order": "none"}, "notes_on_the_results": {"notes": ["VASP then ran HSE06 on five of the defect's structures and on the perfect cell, with the atoms held. Those are the states that were stable in r²SCAN or might become so, and the hybrid hasn't tested any other charge. The valence-band top is the perfect cell's highest level, moved by r²SCAN's step from its k-point to the true top, and the gap of 8.1 eV is HSE06's by our DFT code.", "As the Fermi level rises through the gap, the defect's charge goes from +1 to 0, then −1, then −2. (+1/0) lies 1.59 eV above the valence-band top and 6.53 eV below the conduction-band bottom. (0/−1) lies 3.15 eV above the valence-band top and 4.96 eV below the conduction-band bottom. (−1/−2) lies 4.07 eV above the valence-band top and 4.05 eV below the conduction-band bottom.", "Counting from the valence-band top, the study from r²SCAN's energies, in the same gap, has (+1/0) at 1.59 eV; (0/−1) at 2.96 eV; (−1/−2) at 4.27 eV.", "At a charge of −2, it has 2 B at 1.49 to 1.52 Å and 1 Li at 1.86 Å, and 3 Li atoms have moved 1.1 to 1.3 Å towards it. At a charge of −1, with one unpaired electron and 59% of the atoms' spin on one O, it has 2 B at 1.50 Å. At a charge of 0, it has 1 B at 1.46 Å and 1 O at 1.53 Å. At a charge of +1, with one unpaired electron and 81% of the atoms' spin on one O, it has 1 O at 1.35 Å, and one Li atom has moved 1.3 Å away from it.", "At a charge of 0, HSE06 leaves a force of 0.9 eV/Å, net of any in the perfect cell, on an atom, so that state might gain up to some tenths of an eV by relaxing.", "HSE06 often makes so wide a gap too narrow, by a few tenths of an eV or, in the widest, by over 2 eV, so levels may lie further from one edge or both than is given, and one just inside the true gap may be missed."], "on_the_method": {"known_error": "This sort of defect wasn't checked systematically, but donors' levels deeper than 0.1 eV were 0.3 eV from measured ones on average, and anion vacancies' 0.5 eV."}}, "run_times": {"this_property": ["Our DFT code, r²SCAN single point (38 atoms, 30 k-points): 26 s on 4 vCPUs (Intel Xeon).", "Our DFT code, HSE06 single point with band energies (38 atoms, 20 k-points, bands at 1 k-point): 94 s on 16 vCPUs (AMD EPYC).", "Our DFT code, r²SCAN single point with band energies (38 atoms, 48 k-points, bands at 4 k-points): 9 s on 16 vCPUs (AMD EPYC).", "Our DFT code, r²SCAN DFPT Γ-point phonons, permittivity and Born charges with their ground state (38 atoms, 30 k-points, further k-points of its own for the field's response): 99 s on 16 vCPUs (AMD EPYC).", "pydefect, finite-size charge corrections, 23 runs: 2 to 4 s each on 4 vCPUs, summing to 53 s.", "Its runs, timed or not, include those on the perfect crystal, and the semilocal search for the defect's structures."]}}